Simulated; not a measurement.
{"formula": "KAlS4", "space_group": "P-1", "property": "refractive index and optical absorption", "method": {"name": "r²SCAN+rVV10 by independent particles, moved to HSE06's gap, without excitons, local fields, phonons or spin–orbit coupling", "program": "dft", "known_error": "In our tests on 54 crystals with direct gaps over 1.2 eV, it missed the refractive index measured below the gap by 3% on average, while Abbe numbers were about a quarter too high, and absorption near the edge was often only half the measured."}, "notes": ["Local fields, which are strong in a molecule or a molecular ion, would lower the index most along its bonds, and can halve the birefringence.", "The onsets share the error of HSE06's gap. In our tests on 150 semiconductors to which it gave 1 to 4 eV, HSE06 missed the measured gap by 0.3 eV on average, and was up to about 1 eV too narrow in ionic ones.", "Coordinates of k are in the reciprocal axes of the conventional cell.", "The remaining notes are on the crystal's structure and ground state.", "The gap in r²SCAN+rVV10 is typically 20 to 30% too narrow, by our tests."], "caution": "The crystal's structure or ground state is in some doubt; see the notes after the results.", "values": {"refractive_index_at_long_wavelengths": 2.05, "electronic_permittivity": 4.22, "refractive_index_at_589_nm": 2.14, "refractive_index_at_589_nm_by_polarisation": {"at 47° from b": 1.94, "at 43° from b": 2.09, "at 20° from a": 2.36}, "birefringence_at_long_wavelengths": 0.351, "birefringence_at_589_nm": 0.419, "abbe_number": 16, "onset_of_direct_absorption_at_1_per_μm_eV": 3.07, "onset_above_band_gap_eV": 0.28, "onset_of_direct_absorption_at_10_per_μm_eV": 3.75, "direct_absorption_at_589_nm_per_μm": 0, "efficiency_of_an_ideal_solar_cell_0.5_μm_thick_by_direct_absorption_percent": 3.5}, "structure": {"cell": {"a": 6.039, "b": 7.096, "c": 8.22, "alpha": 91.39, "beta": 63.85, "gamma": 74.66}, "sites": [["K", "2i", 0.0596, 0.1615, 0.2033], ["Al", "2i", 0.3296, 0.6006, 0.184], ["S", "2i", 0.0909, 0.3861, 0.6339], ["S", "2i", 0.2677, 0.1831, 0.7556], ["S", "2i", 0.3516, 0.8205, 0.3757], ["S", "2i", 0.4001, 0.7093, 0.9156]], "relaxed_in": "r²SCAN+rVV10", "starting_structure": "a calculated one from the Alexandria database"}, "ground_state": {"method": "r²SCAN+rVV10", "program": "dft", "energy_above_hull_meV_per_atom": 80, "magnetic_order": "none"}, "notes_on_the_results": {"notes": ["Every transition is moved up by 0.84 eV, which makes the least direct gap 3.03 eV, as in HSE06. The band gap in HSE06 is 2.79 eV, and without phonons nothing is absorbed between the two.", "The transition across r²SCAN+rVV10's least direct gap, at a point near k = (0.29, 0.22, 0.16), is weak: its Kane energy 2|p|²/m is 0.04 eV, as a mean over polarisations. The first transition at that point whose mean Kane energy is 1 eV or more lies 2.82 eV higher.", "Some polarisation reaches 1 per μm at 3.04 eV, and at 3.18 eV all of them do, a spread of 0.14 eV. The first polarisation lies at 42° from a and the last at 40° from c, 86° apart.", "Up to 10 eV, the mean ε₂, smoothed by 0.1 eV, has peaks of 2.9 at 4.9 eV, 7.4 at 8.1 eV and 7.7 at 9.0 eV.", "Sunlight (AM1.5G) offers 3.2 mA/cm² above the band gap of 2.79 eV, of which a film 500 nm thick on a mirror, with no reflection at its front, absorbs 1.5 by direct transitions. With only the radiative loss of a perfect absorber with that gap, a film's efficiency would be 3.5%.", "The remaining notes are on the crystal's structure and ground state.", "The crystal's relaxation moved far from the starting structure."]}, "run_times": {"this_property": ["HSE06 single point with band energies (12 atoms, 36 k-points, bands at 10 k-points): 25 s on 16 vCPUs (Intel Xeon).", "r²SCAN+rVV10 single point with independent-particle optics (12 atoms, 60 k-points, 92 bands, k·p interpolation between the k-points): 9 s on 16 vCPUs (AMD EPYC).", "r²SCAN+rVV10 single point with independent-particle optics (12 atoms, 60 k-points, 1 k-point for the optics, 22 empty bands): 6 s on 16 vCPUs (AMD EPYC).", "Together these used 11 vCPU-minutes."]}}